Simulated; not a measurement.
{"formula": "Sr5Mg4In4", "space_group": "I4/m", "property": "plasma frequency and Fermi velocity", "method": {"name": "r²SCAN", "program": "The DFT code and BoltzTraP2 26.3.1", "known_error": "In our tests on 28 metals, its plasma frequencies missed the measured ones by 13% in the median and were mostly too high, most of all in the magnets Fe and FeSn, at 1.7 and 2.6 times the measured."}, "notes": ["BoltzTraP2 interpolated the bands from 527 irreducible k-points. The sums over the Fermi surface are at 300 K, without spin–orbit coupling. The plasma frequency is Drude's, unscreened. All electrons are taken to have one mean free path λ, which isn't calculated. Correlations that make electrons heavier are left out.", "These are the figures of the magnetic order that is given, and can change much with that order."], "caution": "The crystal's structure or ground state is in some doubt; see the notes after the results.", "structure": {"cell": {"a": 13.101, "c": 4.889}, "sites": [["Sr", "2a", 0, 0, 0], ["Sr", "8h", 0.295, 0.3638, 0], ["Mg", "8h", 0.1039, 0.568, 0], ["In", "8h", 0.0502, 0.2637, 0]], "relaxed_in": "r²SCAN", "starting_structure": "a calculated one from the Alexandria database"}, "values": {"plasma_frequency_eV": 2.74, "rms_fermi_velocity_1e5_m_per_s": 3.73, "resistivity_times_mean_free_path_1e-16_ohm_m2": 26.6, "lowest_plasma_frequency_eV": 2.13, "highest_plasma_frequency_eV": 3.67, "resistivity_times_mean_free_path_along_best_axis_1e-16_ohm_m2": 15.7, "resistivity_times_mean_free_path_along_worst_axis_1e-16_ohm_m2": 41.1, "spin_polarisation_of_current_percent": 22}, "ground_state": {"method": "r²SCAN", "program": "dft", "energy_above_hull_meV_per_atom": 37, "magnetic_order": "ferrimagnetic"}, "notes_on_the_results": {"notes": ["The plasma frequency is 2.13 eV in the ab plane and 3.67 along c, with a root mean square of 2.74.", "The resistivity times λ is 41.1 × 10⁻¹⁶ Ω m² in the ab plane and 15.7 along c, with a harmonic mean of 26.6.", "The mean plasma frequency is 1.72 eV for the spin of the positive moments and 2.14 eV for the spin of the negative moments, which add in squares. In these sums the two spins have 0.28 and 0.39 states per eV and atom, with root-mean-square velocities of 3.61 and 3.81 × 10⁵ m/s. With one relaxation time, the current's spin polarisation is 22%, in favour of the spin of the negative moments.", "The remaining notes are on the crystal's structure and ground state.", "DFT often gives a metal weak moments that the real one lacks, so this one's may not be real."]}, "run_times": {"this_property": ["r²SCAN single point with band energies, 7 runs (13 atoms, 320 k-points, spin-polarised): from 34 s (bands at 31 k-points) to 77 s (bands at 320 k-points) on 16 vCPUs (AMD EPYC), summing to 6.8 min.", "BoltzTraP2, band interpolation and Boltzmann transport, 4 runs (13 atoms, 17 bands): from 3 s (31 irreducible k-points) to 6 s (527 irreducible k-points) on 4 vCPUs (Intel Xeon), summing to 16 s.", "Together these used 1.8 vCPU-hours."]}}